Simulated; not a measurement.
{"formula": "LaCuSeS", "space_group": "P2_1/c", "property": "lattice thermal conductivity", "of": {"temperature_K": 300}, "method": {"name": "the phonons' Boltzmann equation with three-phonon, four-phonon and isotope scattering, and wave-like tunnelling between branches, on forces from r²SCAN", "program": "The DFT code, phono3py 4.13 and FourPhonon 1.3, with our own scripts for the force constants", "known_error": "In our test of r²SCAN near 300 K on 7 crystals with such strongly damped phonons, it was typically a factor of 1.4 from the measured value, and mostly too low."}, "notes": ["Se and S are ordered here on sites with like surroundings, over which a real sample may mix them at random. The conductivity is the ordered model's. Scattering by disorder is left out, so the disordered alloy's may be several times lower, above all where it mixes unlike masses.", "The conductivity is a mean over directions, for the perfect lattice as it is at 0 K, whether or not that survives to this temperature.", "The force constants were fitted to the forces in 86 randomly displaced supercells, with Born charges found by perturbation theory with r²SCAN.", "The strongest bonds set the cubic forces' share, which says little of a loosely held atom.", "The carriers' medians are weighted by the heat that each mode carries, and that of the free path needn't be the product of the other two. These medians follow whichever modes still carry the heat, so more scattering can raise them.", "Branches are counted from the lowest at each wavevector.", "The phonons' mesh has 441 wavevectors, and a listed mode's share of the heat is that of all its equivalent wavevectors together. The modes nearest Γ also stand for the longer waves that the mesh misses, so their shares, and those of the lowest frequencies, depend on the mesh.", "Tunnelling between branches is in the conductivity, and is left out of the shares of the heat and of the medians.", "Wavevectors q are in the reciprocal axes of the conventional cell.", "The remaining notes are on the crystal's structure and ground state.", "r²SCAN puts Cu's and Ag's filled d levels too high, so such a compound's gap is typically 0.6 to 1.1 eV too narrow, and can close."], "caution": "Some of these results are doubtful; see the notes after them.", "values": {"conductivity_W_per_m_K": 1.4, "conductivity_by_axis_W_per_m_K": {"a": 1.2, "b": 1.7, "c": 1.4}, "principal_conductivities_W_per_m_K": [1.2, 1.4, 1.7], "isotopically_pure_conductivity_W_per_m_K": 1.4, "conductivity_in_100_nm_grains_W_per_m_K": 1.1, "conductivity_by_axis_within_one_100_nm_grain_W_per_m_K": {"a": 0.85, "b": 1.3, "c": 1.1}, "frequency_below_which_heat_is_carried_in_100_nm_grains_cm-1": {"50%": 41, "90%": 164}, "percent_of_heat_by_the_lowest_three_branches_in_100_nm_grains": 74, "lattice_thermal_diffusivity_mm2_per_s": 0.79, "isochoric_heat_capacity_MJ_per_m3_K": 1.81, "heat_carriers": {"median_free_path_nm": 25, "median_speed_km_per_s": 2.2, "median_lifetime_ps": 9.7, "percent_of_heat_capacity_that_carries_half_the_heat": 0.54}, "frequency_below_which_heat_is_carried_cm-1": {"50%": 37, "90%": 126}, "percent_of_heat_by_frequency_cm-1": {"0 to 25": 26, "25 to 50": 48, "50 to 75": 10, "75 to 100": 3, "100 to 125": 3, "125 to 150": 2, "150 to 175": 1, "175 to 200": 0, "200 to 225": 1, "225 to 250": 3, "over 250": 3}, "percent_of_heat_by_branch": {"1": 30, "2": 24, "3": 27, "4": 2, "5": 1, "6": 0, "7 to 48": 17}, "modes_that_carry_the_most_heat": [{"branch": 3, "at": "q = (1/9, 0, 0)", "equivalent_wavevectors": 2, "frequency_cm-1": 21, "speed_km_per_s": 3.6, "lifetime_ps": 62, "percent_of_heat": 5.7}, {"branch": 3, "at": "q = (0, 1/7, 0)", "equivalent_wavevectors": 2, "frequency_cm-1": 31, "speed_km_per_s": 4.7, "lifetime_ps": 22, "percent_of_heat": 3.9}, {"branch": 3, "at": "q = (1/9, 0, −1/7)", "equivalent_wavevectors": 2, "frequency_cm-1": 35, "speed_km_per_s": 4.0, "lifetime_ps": 26, "percent_of_heat": 3.0}, {"branch": 3, "at": "q = (1/9, 1/7, 0)", "equivalent_wavevectors": 4, "frequency_cm-1": 38, "speed_km_per_s": 4.1, "lifetime_ps": 13, "percent_of_heat": 3.0}, {"branch": 1, "at": "q = (1/9, 1/7, 0)", "equivalent_wavevectors": 4, "frequency_cm-1": 19, "speed_km_per_s": 2.2, "lifetime_ps": 35, "percent_of_heat": 2.3}, {"branch": 1, "at": "q = (1/9, 0, 0)", "equivalent_wavevectors": 2, "frequency_cm-1": 13, "speed_km_per_s": 2.5, "lifetime_ps": 51, "percent_of_heat": 2.1}, {"branch": 2, "at": "q = (0, 1/7, 1/7)", "equivalent_wavevectors": 4, "frequency_cm-1": 23, "speed_km_per_s": 2.5, "lifetime_ps": 23, "percent_of_heat": 2.0}, {"branch": 3, "at": "q = (0, 1/7, 1/7)", "equivalent_wavevectors": 4, "frequency_cm-1": 41, "speed_km_per_s": 4.1, "lifetime_ps": 8.1, "percent_of_heat": 1.9}], "heat_capacity_weighted_anharmonic_linewidth_percent_of_frequency": 5.1, "cubic_forces_at_classical_thermal_displacements_percent_of_harmonic": 20, "four_phonon_percent_of_heat_carrying_phonons_scattering": 15, "tunnelling_percent_of_conductivity": 13}, "structure": {"cell": {"a": 6.519, "b": 7.499, "c": 7.166, "beta": 96.47}, "sites": [["La", "4e", 0.1724, 0.0437, 0.2898], ["Cu", "4e", 0.4302, 0.6626, 0.4551], ["Se", "4e", 0.396, 0.1101, 0.7237], ["S", "4e", 0.0935, 0.7267, 0.4999]], "relaxed_in": "r²SCAN", "starting_structure": "a guess, made by putting other elements into another crystal's structure, and relaxing or resizing it with learned potentials"}, "ground_state": {"method": "r²SCAN", "program": "dft", "energy_above_hull_meV_per_atom": 0, "magnetic_order": "none"}, "notes_on_the_results": {"notes": ["The direction of the lowest principal value lies 17° from the normal to b and c.", "The conductivity would be 18% higher without four-phonon scattering, and unchanged in the relaxation-time approximation.", "Our own correction for the longest sound waves, which phono3py's mesh samples poorly, gives 14% of the conductivity.", "The grains' walls are taken to scatter every phonon. The conductivity in grains includes 0.19 W/(m K) of tunnelling, which was calculated again with the walls' scattering added to the modes' widths. The values by axis within one grain include tunnelling.", "Tunnelling isn't calculated again for the mean values without four-phonon scattering and with one isotope of each element, but is held at 0.19 W/(m K).", "By the fitted force constants, the lowest optical mode at Γ is 61 cm⁻¹, with 83% of its kinetic energy on Cu and 12% on Se; and the lowest mode of the waves that double the cell, at q = (1/2, 0, 0), is 46 cm⁻¹, with 65% of its kinetic energy on La, 20% on Cu and 11% on S. A mode can be low because its atoms are heavy, so these shares needn't show which atom is held most loosely.", "At 300 K its phonons are strongly damped. Heat then also shifts their frequencies, which is left out, and can change the value by a third or more.", "A separate calculation of its harmonic spectrum, by frozen waves, found no imaginary mode at its own wavevectors."]}, "run_times": {"this_property": ["Drawing of randomly displaced supercells: 2 s on 4 vCPUs (Intel Xeon).", "r²SCAN single point, 90 runs: from 11 s (48 atoms, 6 k-points) to 60 s (80 atoms, 12 k-points) on 16 vCPUs, summing to 40 min.", "r²SCAN DFPT permittivity and Born charges with their ground state (16 atoms, 72 k-points, 252-point k-mesh for the density and further k-points of its own for the field's response): 4.5 min on 16 vCPUs (AMD EPYC).", "phono3py and FourPhonon, phonon Boltzmann transport with three-phonon scattering and randomly sampled four-phonon processes, after a fit of force constants to given forces (16 atoms, 441 three-phonon q-points): 4.6 min on 16 vCPUs (Intel Xeon).", "Together these used 13 vCPU-hours."]}}